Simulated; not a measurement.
{"series": "TaI* + H* → Ta* + HI*, on the clean faces of conductors", "what_changes": "the face", "about": "These values are gathered from the members' own records, and the series may have further members that aren't given here. A pair of members is compared in the methods that have both. The methods disagree on it if two put it in opposite orders, each by more than any stated margin, and it's otherwise too close to tell if one is within that margin. Signs are counted likewise. A percentage is null where the mean size is within the margin. Agreement between methods doesn't show that they're right.", "quantities": [{"quantity": "the reaction's energy, in eV", "methods_and_checks": ["Plane-wave PAW DFT. rev-vdW-DF2 made the structures and vibrations, from starts that learned potentials proposed, and r²SCAN+rVV10, optB88-vdW and RPBE are single points on those structures. optB88-vdW is close kin to rev-vdW-DF2, so their agreement shows little, and RPBE has no dispersion, so it binds large fragments too weakly. A star marks what is adsorbed. Each fragment is alone in its cell on a clean face, where a film that grows is crowded and rough. Energies are electronic, with no zero-point energy unless they say so. Against 9 binding energies of H, O and small molecules on Ru, Rh and Ir, derived from measurements, the mean absolute error was 0.33 eV (29% of the mean size) in rev-vdW-DF2, 0.49 (43%) in r²SCAN+rVV10, 0.33 (29%) in optB88-vdW and 0.29 (25%) in RPBE. In rev-vdW-DF2, all of them were too strong. RPBE's error is mostly that of NH₃ and two alkanes, which it binds too weakly or not at all. In rev-vdW-DF2, 7 differences between them of over 0.2 eV (0.61 on average) were 25% off, and 100% had the right sign. So rev-vdW-DF2 missed our pass mark (0.2 eV and 25%, with differences under 50% off and 85% right in sign). Trends between faces are barely tested. No measured case had a halogen, a precursor or a large ligand, or was on Mo or a compound. In all 26 whole reactions that were checked against tabulated enthalpies (of metal halides, carbonyls and RuO₄), all four methods put the way from the gaseous precursor to the film too far uphill, by a mean 1.6 to 1.9 eV a molecule (47% to 57% of the mean size). Their spread doesn't show this error, and how it's shared among the steps is unknown."], "members": [{"member": "Al₃Ta(110)", "rev-vdW-DF2": 2.05, "r²SCAN+rVV10": 2.25, "optB88-vdW": 2.08, "RPBE": 1.96}, {"member": "TaSi₂(10-12)", "rev-vdW-DF2": 2.66, "r²SCAN+rVV10": 2.94, "optB88-vdW": 2.64, "RPBE": 2.62}, {"member": "ε-TaN(10-11)", "rev-vdW-DF2": 2.77, "r²SCAN+rVV10": 3.03, "optB88-vdW": 2.81, "RPBE": 3.03}], "agreement": {"margin": 0.05, "all methods but RPBE": {"on_each_member's_sign": {"agree": 3, "disagree": 0}, "on_each_pair's_order": {"agree": 3, "disagree": 0}}, "all methods": {"on_each_member's_sign": {"agree": 3, "disagree": 0}, "on_each_pair's_order": {"agree": 3, "disagree": 0}}, "r²SCAN+rVV10 against rev-vdW-DF2": {"on_each_member's_sign": {"agree": 3, "disagree": 0}, "on_each_pair's_order": {"agree": 3, "disagree": 0}, "mean_difference": 0.247, "mean_absolute_difference_as_percent_of_the_mean_size": 9.9, "mean_absolute_difference_in_changes_between_members_as_percent_of_their_mean_size": 11.1}, "optB88-vdW against rev-vdW-DF2": {"on_each_member's_sign": {"agree": 3, "disagree": 0}, "on_each_pair's_order": {"agree": 3, "disagree": 0}, "mean_difference": 0.0167, "mean_absolute_difference_as_percent_of_the_mean_size": 1.2, "mean_absolute_difference_in_changes_between_members_as_percent_of_their_mean_size": 8.3}, "RPBE against rev-vdW-DF2": {"on_each_member's_sign": {"agree": 3, "disagree": 0}, "on_each_pair's_order": {"agree": 3, "disagree": 0}, "mean_difference": 0.0433, "mean_absolute_difference_as_percent_of_the_mean_size": 5.2, "mean_absolute_difference_in_changes_between_members_as_percent_of_their_mean_size": 48.6}}}, {"quantity": "the barrier, as the rise from the reactants to the highest of them, the top and the products, in eV", "methods_and_checks": ["Plane-wave PAW DFT. rev-vdW-DF2 made the structures and vibrations, from starts that learned potentials proposed, and r²SCAN+rVV10, optB88-vdW and RPBE are single points on those structures. optB88-vdW is close kin to rev-vdW-DF2, so their agreement shows little, and RPBE has no dispersion, so it binds large fragments too weakly. A star marks what is adsorbed. Each fragment is alone in its cell on a clean face, where a film that grows is crowded and rough. Energies are electronic, with no zero-point energy unless they say so. Against 15 barriers of small molecules on Ru, Rh, Ir and NiAl, derived from measurements (three are those of functionals that match molecular beams, one of them RPBE), the mean absolute error was 0.41 eV (46% of the mean size) in rev-vdW-DF2, 0.50 (55%) in r²SCAN+rVV10, 0.35 (39%) in optB88-vdW and 0.16 (18%) in RPBE. On average rev-vdW-DF2 put the 7 from the gas 0.56 eV (77%) too low, the 5 splittings on the surface 0.29 eV (31%) too low and the 3 recombinations 0.28 eV (22%) too high. In rev-vdW-DF2, 29 differences between them of over 0.2 eV (0.87 on average) were 58% off, and 86% had the right sign. So rev-vdW-DF2 missed our pass mark (0.2 eV and 25%, with differences under 50% off and 85% right in sign). RPBE met it. Trends between faces are barely tested. No measured case had a halogen, a precursor or a large ligand, or was on Mo or a silicide. In all 26 whole reactions that were checked against tabulated enthalpies (of metal halides, carbonyls and RuO₄), all four methods put the way from the gaseous precursor to the film too far uphill, by a mean 1.6 to 1.9 eV a molecule (47% to 57% of the mean size). Their spread doesn't show this error, and how it's shared among the steps is unknown."], "members": [{"member": "Al₃Ta(110)", "note": "The minimum just before the top, with the reactants side by side, lies 0.47 eV below them apart, so the barrier from there is that much higher.", "rev-vdW-DF2": 2.08, "r²SCAN+rVV10": 2.29, "optB88-vdW": 2.11, "RPBE": 1.96}, {"member": "TaSi₂(10-12)", "rev-vdW-DF2": 2.7, "r²SCAN+rVV10": 2.98, "optB88-vdW": 2.69, "RPBE": 2.62}, {"member": "ε-TaN(10-11)", "note": "On the lowest proposed path DFT found no saddle, and its products relaxed straight back to the reactants. The path may rise further, so the barrier is a lower bound for it.", "r²SCAN+rVV10": 3.74, "optB88-vdW": 3.49, "RPBE": 3.56}]}]}